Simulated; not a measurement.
{"formula": "PdAu4Zn", "space_group": "C2/m", "property": "optical response and colour of a metal", "method": {"name": "r²SCAN", "program": "dft", "known_error": "In our tests on 21 metals, its reflectance near 633 nm missed the measured one by 4 percentage points in the median, but by 19 to 28 in copper, TiN and AuAl₂, and in an earlier test by 38 in VN."}, "notes": ["The spectrum is that of independent particles, without local fields or spin–orbit coupling. The free electrons' damping isn't calculated, but taken as 0.1 eV. The transitions between bands are smeared by 0.1 eV, and their lifetimes, which would smooth peaks and dips, are left out.", "A reflectance is a flat surface's at normal incidence, and the colour is that of its mirror reflection in daylight. They and ε are means over polarisations. The film is free-standing and has that mean ε, and the sunlight is AM1.5G. The sphere is far smaller than the wavelength, and a value for a range is a mean over photon energy.", "r²SCAN puts the filled d bands of Au too high, so any transitions from them begin too low, in a true metal by some tenths of an eV.", "The lowest plasmon is taken as the first energy at which ε₁ rises through zero with an ε₂ under 2, or under 5 if that zero is sharp."], "structure": {"cell": {"a": 9.103, "b": 4.016, "c": 5.704, "beta": 108.9}, "sites": [["Pd", "2a", 0, 0, 0], ["Au", "4i", 0.3345, 0, 0.6676], ["Au", "4i", 0.3391, 0, 0.1742], ["Zn", "2c", 0, 0, 0.5]], "relaxed_in": "r²SCAN", "starting_structure": "a calculated one from the Alexandria database"}, "values": {"unscreened_plasma_energy_of_free_electrons_eV": 7.02, "least_unscreened_plasma_energy_over_polarisations_eV": 6.24, "polarisation_of_plasmon_and_onset": "in the direction in which the crystal conducts best", "lowest_plasmon_eV": null, "interband_onset_eV": null, "reflectance_percent": {"450 nm": 51, "550 nm": 59, "633 nm": 68, "650 nm": 69}, "permittivity_at_633_nm": {"ε1": -11, "ε2": 12}, "interband_ε2": {"0.5 eV": 36, "0.75 eV": 21, "1 eV": 21, "1.25 eV": 19, "1.5 eV": 16, "2 eV": 11, "3 eV": 9.3, "5 eV": 5.3}, "plasmonic_quality_−ε1/ε2_at_633_nm": 0.85, "colour_CIELAB": {"L*": 82, "a*": 3, "b*": 8, "C*": 9}, "sunlight_absorbed_by_an_opaque_piece_percent": 29, "daylight_through_a_10_nm_film_percent": 34, "width_of_hyperbolic_range_eV": 0.0, "absorption_of_a_small_sphere_in_water_um2_per_um3": {"400 to 700 nm": 24, "700 to 1350 nm": 3.7}, "mean_interband_ε2_from_800_to_2500_nm": 21}, "ground_state": {"method": "r²SCAN", "program": "dft", "energy_above_hull_meV_per_atom": 32, "magnetic_order": "none"}, "notes_on_the_results": {"notes": ["The free electrons' plasma energy is 7.02 eV (8.2 at 17° from a, 6.5 along b and 6.2 at 36° from c). The plasmon is given for light polarised in the direction in which the crystal conducts best. That polarisation's ε₁ first rises through zero at 6.47 eV, but with an ε₂ of 4.3 that is too damped to count as a plasmon. With such a loss a zero counts only if its width is under a fifth of its energy, and this one's width is more than that energy. That polarisation has no plasmon up to 24 eV.", "For light polarised in the direction in which the crystal conducts best, the ε₂ of the transitions between bands is already over 1 at 0.3 eV, the lowest energy that is looked at, so no onset is given.", "At 633 nm, depending on the polarisation, the reflectance runs from 67 to 69%, a contrast of 3 points by the unrounded values.", "The absorption of a small sphere of it in water has no strong, clear peak between 0.5 and 5 eV, but rises to 75 μm² per μm³ by 5 eV. The sphere's plasmon needs ε₁ near −3.5 and a small ε₂.", "From 5.26 eV to 6.48 eV, ε₁ is negative for one polarisation and positive for another. But to count as hyperbolic it has to be larger in size than ε₂ in both, and no such range is 0.05 eV wide. Within that stretch it comes nearest at 5.44 eV, where ε is −0.48 + 4.9i at 4° from c and 0.23 + 5.2i along b."]}, "run_times": {"this_property": ["r²SCAN single point with independent-particle optics (6 atoms, 600 k-points, 90 bands, k·p interpolation between the k-points): 2.2 min on 4 vCPUs (AMD EPYC)."]}}